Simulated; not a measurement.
{"material": "P6₄22 TaSi₂(10-11) on I4/mmm Y₂BiO₂(101)", "family": "joints between two conductors", "design": {"substrate": "Y2BiO2", "film": "TaSi2", "fit": 1}, "method": "One abrupt interface between two stoichiometric slabs in vacuum, at 0 K, with the film strained to the substrate. Indices are on the axes of each space group's standard setting. Each crystal was relaxed beforehand in r²SCAN+rVV10 in VASP. The learned potential PET-MAD ranked its faces and endings, and with D3 chose the arrangement, and but for magnetic metals and some other magnets set the film's thinning and inner displacements and each slab's far face, which DFT holds as they are. r²SCAN+rVV10 in our DFT code (PAW, 480 eV, dipole correction) relaxed up to 6 Å on each side of the interface, and the same atoms of each slab alone, for up to three pairs of endings. The values are those of the pair with the highest work of separation less the cost of its two cuts, which is the potential's less what the bare slabs gain in DFT.", "check_against_measurements": {"summary": "The works were compared with published values for 30 pairs. The 6 pairs of solid elements, whose values rest on estimated surface energies, were 0.27 J/m² off (root mean square), but the 24 of a metal on a carbide, nitride or boride, mostly measured as liquid drops and then raised by 28% (the median by which the solid metals' calculated surface energies exceed their liquids' measured surface tensions), were 1.3 J/m² too high on average, and their differences hardly beat predicting none (1.15 against 1.26 J/m²). The work functions of 41 faces, nearly all of elements, were 0.31 eV off, and 0.11 eV too low on average. Works between other compounds, and the distance, are unchecked. About a fifth of the library was added after this comparison: most of its magnets, ordered alloys and semimetals, every crystal of over 24 atoms, and those with Pr, Nd or a noble gas.", "properties": {"work of separation": {"bar": "missed, with an error in a change of 1.18 J/m², against a bar of 0.45 and 1.44 for predicting no change", "least_change_taken_as_resolved": "1.45 J/m²"}, "contact potential": {"bar": "missed, with an error in a change of 0.41 eV, against a bar of 0.30 and 0.82 for predicting no change", "least_change_taken_as_resolved": "0.45 eV"}}}, "warnings": ["Nothing tests how far the two crystals would react in time, or whether this interface could be grown. Other faces, endings or oxygen contents can give very different values."], "caution": "Some of these results are doubtful; see the notes after them.", "substrate": {"formula": "Y2BiO2", "space_group": "I4/mmm", "lattice_lengths_A": [3.855, 3.855, 13.401], "face": "(101)", "cells_in_the_ending": 1, "outer_planes_before_relaxing": "O, Y at 0.3 Å, Y at 1.5 Å, O at 1.9 Å", "on_the_relaxed_bare_face": "each element's outermost atom lies at a depth of 0.0 Å for O, 0.5 Å for Y and 2.4 Å for Bi", "bare_work_function_eV": 2.02}, "film": {"formula": "TaSi2", "space_group": "P6_422", "lattice_lengths_A": [4.767, 4.767, 6.553], "face": "(10-11)", "cells_in_the_ending": 1, "outer_planes_before_relaxing": "Si, Si at 0.7 Å, TaSi at 1.2 Å, Ta at 1.8 Å (the cut goes through a plane of Si₂, and leaves it partly filled, with Si)", "on_the_relaxed_bare_face": "each element's outermost atom lies at a depth of 0.0 Å for Si and 1.1 Å for Ta", "note": "The lattice lengths are the unstrained crystal's, and the bare levels the strained film's.", "bare_work_function_eV": 4.62}, "fit": "3 cells of TaSi₂(10-11) on 4 of Y₂BiO₂(101), with [11-2-3] along [010], in 107.5 Å² and 188 atoms; the film is strained by +2.1% and −4.9% in the plane and +1.2% along its normal", "values": {"work_of_separation_J_per_m2": 1.33, "shortest_distance_across_A": 1.69, "contact_potential_eV": 2.6}, "standard_errors": {}, "definitions": {"work_of_separation_J_per_m2": "The energy to part the interface into two relaxed slabs, with the film still strained.", "shortest_distance_across_A": "The shortest distance between an atom of the substrate and one of the film.", "contact_potential_eV": "The film's work function less the substrate's, on the bare faces that join."}, "search": ["the learned potential PET-MAD, with D3's dispersion, relaxed 126 placings of 9 pairs of endings, and has a work of separation of 1.58 J/m² for this one", "Y₂BiO₂ ends, before relaxing and in one cell of its face, in O, Y at 0.3 Å, Y at 1.5 Å, O at 1.9 Å", "TaSi₂ ends, before relaxing and in one cell of its face, in Si, Si at 0.7 Å, TaSi at 1.2 Å, Ta at 1.8 Å (the cut goes through a plane of Si₂, and leaves it partly filled, with Si)", "TaSi₂ is chiral, and the search may have laid it in either hand"], "other_endings": ["in the same DFT with TaSi₂ ending in Si₂, Si at 0.7 Å, TaSi at 1.2 Å, Ta at 1.8 Å, which ranks 0.12 J/m² behind: contact potential +2.93 eV and work of separation 1.32 J/m², with a bare work function of 4.95 eV for TaSi₂ and Si–O nearest across (its joined cell's furthest atom, of Si, moved 1.25 Å; less sure, for a rearranged joined cell)", "in the same DFT with Y₂BiO₂ ending in Y, O at 0.3 Å, Bi at 1.2 Å, O at 2.2 Å, which ranks 0.31 J/m² behind: contact potential +2.13 eV and work of separation 1.14 J/m², with a bare work function of 2.49 eV for Y₂BiO₂ and Si–O nearest across (its joined cell's furthest atom, of Si, moved 1.83 Å; less sure, for a rearranged joined cell)"], "bonding": "shortest distance across 1.69 Å (Si–O, the film's atom first); contacts within 1.17 times their covalent radii and 0.7 Å of both atoms' shortest: Si–O 1.9 per nm² at 1.69–1.72 Å, Ta–O 1.9 per nm² at 2.00–2.06 Å, Si–Y 12.1 per nm² at 2.82–3.44 Å, Ta–Y 2.8 per nm² at 3.23–3.76 Å", "structure": {"cell_A": [[7.71, 0.0, 0.0], [-3.855, 13.945, 0.0], [0.0, 0.0, 43.2]], "symbols": "Bi O Y Y O Bi O Y Y O Bi O Y Y O Bi O Y Y O Bi O Y Y O Bi O Y Y O Bi O Y Y O Bi O Y Y O Bi O Y Y O Bi O Y Y O Bi O Y Y O Bi O Y Y O Bi O Y Y O Bi O Y Y O Bi O Y Y O Bi O Y Y O Si Si Si Ta Ta Ta Si Si Si Si Si Si Ta Ta Ta Si Si Si Si Si Si Ta Ta Ta Si Si Si Si Si Si Ta Ta Ta Si Si Si Si Si Si Ta Ta Ta Si Si Si Si Si Si Ta Ta Ta Si Si Si Si Si Si Ta Ta Ta Si Si Si Si Si Si Ta Ta Ta Si Si Si Si Si Si Ta Ta Ta Si Si Si Si Si Si Ta Ta Ta Si Si Si Si Si Si Ta Ta Ta Si Si Si Si Si Si Ta Ta Ta Si Si Si", "substrate_atoms": 80, "positions_from_the_learned_potential_A": [[-0.01, 3.97, 7.59], [-0.0, 0.38, 7.74], [1.92, 1.34, 8.01], [1.92, 5.92, 9.4], [-0.0, 7.0, 9.72], [0.0, 3.17, 10.6], [1.93, 6.44, 11.58], [1.92, 0.52, 11.9], [1.93, 4.83, 13.11], [0.0, 5.88, 13.42], [0.0, 2.13, 14.35], [1.93, 5.35, 15.27], [0.0, 6.41, 15.58], [1.96, 3.7, 16.79], [0.03, 4.77, 17.11], [0.18, 0.9, 18.1], [2.01, 4.21, 19.01], [0.06, 5.31, 19.22], [2.02, 2.49, 20.47], [0.05, 3.47, 20.52], [-1.94, 10.94, 7.59], [-1.93, 7.35, 7.74], [-0.01, 8.31, 8.01], [-0.0, 12.89, 9.4], [1.92, 0.02, 9.72], [-1.92, 10.14, 10.6], [-0.0, 13.41, 11.58], [-0.0, 7.5, 11.9], [0.0, 11.8, 13.11], [-1.93, 12.86, 13.42], [-1.93, 9.1, 14.35], [0.0, 12.32, 15.27], [-1.93, 13.38, 15.58], [-0.03, 10.68, 16.78], [-1.96, 11.74, 17.16], [-2.05, 7.95, 18.21], [-0.06, 11.11, 18.99], [-1.94, 12.2, 19.36], [-0.11, 9.42, 20.44], [-1.91, 10.65, 20.99], [3.85, 3.97, 7.59], [3.85, 0.38, 7.74], [5.78, 1.34, 8.01], [5.78, 5.92, 9.4], [3.85, 7.0, 9.72], [3.86, 3.17, 10.6], [5.78, 6.44, 11.58], [5.78, 0.52, 11.9], [5.78, 4.83, 13.11], [3.86, 5.88, 13.42], [3.86, 2.13, 14.35], [5.78, 5.35, 15.27], [3.86, 6.41, 15.58], [5.79, 3.72, 16.74], [3.87, 4.79, 17.12], [3.76, 0.9, 18.12], [5.81, 4.22, 18.93], [3.9, 5.29, 19.29], [5.84, 2.33, 20.04], [3.99, 3.53, 20.8], [1.92, 10.94, 7.59], [1.92, 7.35, 7.74], [3.85, 8.31, 8.01], [3.85, 12.89, 9.4], [5.78, 0.02, 9.72], [1.93, 10.14, 10.6], [3.85, 13.41, 11.58], [3.85, 7.5, 11.9], [3.86, 11.8, 13.11], [1.93, 12.86, 13.42], [1.93, 9.1, 14.35], [3.86, 12.32, 15.27], [1.93, 13.38, 15.58], [3.84, 10.7, 16.84], [1.91, 11.75, 17.15], [1.93, 7.98, 18.14], [3.81, 11.19, 19.12], [1.84, 12.16, 19.34], [3.84, 9.55, 20.63], [1.72, 10.54, 20.94], [4.53, 9.97, 35.61], [-1.5, 8.18, 35.24], [1.13, 8.59, 34.7], [-2.9, 12.37, 34.61], [-0.59, 10.44, 34.03], [2.41, 10.68, 33.51], [4.75, 9.77, 33.28], [-0.56, 7.89, 32.94], [-1.63, 12.04, 32.31], [2.44, 8.19, 32.35], [0.79, 9.98, 31.67], [3.67, 10.2, 31.15], [-1.6, 9.44, 31.14], [2.06, 12.08, 30.55], [-2.7, 12.36, 30.0], [-0.33, 11.48, 29.94], [2.03, 9.57, 29.43], [-0.31, 9.06, 28.83], [-2.65, 9.86, 28.81], [3.41, 11.64, 28.14], [-1.39, 11.87, 27.68], [1.01, 11.12, 27.62], [3.39, 9.1, 27.04], [-1.34, 9.38, 26.45], [1.02, 8.49, 26.36], [-3.03, 11.23, 25.88], [2.27, 10.76, 25.34], [-0.07, 11.49, 25.23], [4.81, 8.64, 24.57], [-0.0, 8.94, 23.82], [2.36, 8.11, 24.09], [-1.64, 10.81, 23.18], [1.33, 11.2, 22.89], [3.63, 10.33, 23.33], [-1.79, 8.0, 22.37], [2.17, 7.1, 21.5], [3.24, 5.32, 35.61], [4.92, 3.53, 35.24], [-0.16, 3.94, 34.7], [3.53, 7.72, 34.61], [5.83, 5.79, 34.03], [1.13, 6.03, 33.51], [3.47, 5.12, 33.28], [5.86, 3.24, 32.94], [4.79, 7.39, 32.31], [1.16, 3.54, 32.35], [-0.49, 5.33, 31.67], [2.39, 5.55, 31.15], [4.82, 4.79, 31.14], [0.77, 7.43, 30.55], [3.73, 7.71, 30.0], [-1.61, 6.83, 29.94], [0.75, 4.92, 29.43], [6.12, 4.41, 28.83], [3.78, 5.21, 28.81], [2.12, 6.99, 28.14], [5.03, 7.22, 27.68], [-0.28, 6.47, 27.62], [2.1, 4.45, 27.06], [5.05, 4.74, 26.51], [-0.26, 3.86, 26.48], [3.38, 6.6, 25.92], [1.05, 6.07, 25.31], [-1.26, 6.92, 25.28], [3.44, 3.95, 24.68], [6.37, 4.31, 24.35], [1.03, 3.46, 24.15], [4.7, 6.11, 23.59], [0.03, 6.36, 22.99], [2.37, 5.38, 23.04], [4.67, 3.67, 22.4], [-0.52, 4.05, 22.02], [1.96, 0.67, 35.61], [-0.22, 12.83, 35.24], [2.41, 13.23, 34.7], [2.24, 3.07, 34.61], [4.55, 1.14, 34.03], [-0.16, 1.38, 33.51], [2.18, 0.47, 33.28], [0.72, 12.54, 32.94], [3.51, 2.74, 32.31], [3.73, 12.84, 32.35], [5.93, 0.68, 31.67], [1.1, 0.9, 31.15], [3.54, 0.14, 31.14], [-0.51, 2.78, 30.55], [2.44, 3.06, 30.0], [4.81, 2.18, 29.94], [7.17, 0.27, 29.43], [0.98, 13.71, 28.83], [2.49, 0.57, 28.81], [0.84, 2.34, 28.14], [3.75, 2.57, 27.68], [6.15, 1.82, 27.62], [-3.03, 13.74, 27.05], [3.75, 0.05, 26.47], [2.3, 13.15, 26.46], [2.1, 1.93, 25.92], [-0.23, 1.42, 25.38], [5.13, 2.26, 25.37], [-1.66, 13.29, 24.51], [1.21, 13.51, 24.3], [3.59, 12.85, 24.14], [3.54, 1.48, 23.59], [6.41, 1.81, 23.17], [1.1, 1.0, 23.01], [-0.63, 13.13, 22.22], [1.72, 13.73, 21.91]], "relaxed_positions_A": [[-0.01, 3.97, 7.59], [-0.0, 0.38, 7.74], [1.92, 1.34, 8.01], [1.92, 5.92, 9.4], [-0.0, 7.0, 9.72], [0.0, 3.17, 10.6], [1.93, 6.44, 11.58], [1.92, 0.52, 11.9], [1.93, 4.83, 13.11], [0.0, 5.88, 13.42], [0.0, 2.13, 14.35], [1.93, 5.35, 15.27], [0.0, 6.41, 15.58], [1.97, 3.76, 16.81], [0.03, 4.83, 17.13], [0.04, 1.13, 17.64], [2.02, 4.25, 19.01], [0.06, 5.35, 19.25], [2.05, 2.46, 20.34], [0.06, 3.4, 20.42], [-1.94, 10.94, 7.59], [-1.93, 7.35, 7.74], [-0.01, 8.31, 8.01], [-0.0, 12.89, 9.4], [1.92, 0.02, 9.72], [-1.92, 10.14, 10.6], [-0.0, 13.41, 11.58], [-0.0, 7.5, 11.9], [0.0, 11.8, 13.11], [-1.93, 12.86, 13.42], [-1.93, 9.1, 14.35], [0.0, 12.32, 15.27], [-1.93, 13.38, 15.58], [-0.06, 10.74, 16.82], [-1.97, 11.81, 17.18], [-1.99, 8.01, 18.11], [-0.09, 11.2, 19.01], [-1.98, 12.32, 19.38], [-0.13, 9.47, 20.37], [-1.92, 10.81, 21.03], [3.85, 3.97, 7.59], [3.85, 0.38, 7.74], [5.78, 1.34, 8.01], [5.78, 5.92, 9.4], [3.85, 7.0, 9.72], [3.86, 3.17, 10.6], [5.78, 6.44, 11.58], [5.78, 0.52, 11.9], [5.78, 4.83, 13.11], [3.86, 5.88, 13.42], [3.86, 2.13, 14.35], [5.78, 5.35, 15.27], [3.86, 6.41, 15.58], [5.79, 3.78, 16.77], [3.87, 4.84, 17.15], [3.74, 0.88, 18.11], [5.8, 4.28, 18.95], [3.9, 5.34, 19.3], [5.81, 2.29, 19.94], [3.98, 3.55, 20.79], [1.92, 10.94, 7.59], [1.92, 7.35, 7.74], [3.85, 8.31, 8.01], [3.85, 12.89, 9.4], [5.78, 0.02, 9.72], [1.93, 10.14, 10.6], [3.85, 13.41, 11.58], [3.85, 7.5, 11.9], [3.86, 11.8, 13.11], [1.93, 12.86, 13.42], [1.93, 9.1, 14.35], [3.86, 12.32, 15.27], [1.93, 13.38, 15.58], [3.84, 10.74, 16.87], [1.9, 11.78, 17.17], [1.95, 7.98, 18.23], [3.8, 11.24, 19.08], [1.83, 12.27, 19.33], [3.83, 9.6, 20.58], [1.73, 10.62, 20.91], [4.49, 9.94, 35.57], [-1.53, 8.15, 35.2], [1.09, 8.56, 34.66], [-2.93, 12.34, 34.57], [-0.63, 10.41, 33.99], [2.38, 10.65, 33.47], [4.72, 9.74, 33.25], [-0.6, 7.86, 32.91], [-1.66, 12.01, 32.28], [2.41, 8.16, 32.31], [0.76, 9.95, 31.64], [3.64, 10.17, 31.12], [-1.63, 9.41, 31.1], [2.02, 12.05, 30.51], [-2.73, 12.33, 29.96], [-0.36, 11.45, 29.9], [2.0, 9.54, 29.39], [-0.34, 9.03, 28.79], [-2.68, 9.83, 28.78], [3.37, 11.61, 28.11], [-1.42, 11.84, 27.64], [0.98, 11.09, 27.59], [3.36, 9.09, 27.0], [-1.38, 9.35, 26.41], [0.99, 8.47, 26.3], [-3.07, 11.22, 25.87], [2.26, 10.75, 25.3], [-0.07, 11.45, 25.16], [4.81, 8.59, 24.47], [-0.09, 8.89, 23.74], [2.33, 8.13, 24.04], [-1.69, 10.83, 23.08], [1.36, 11.12, 22.81], [3.64, 10.27, 23.32], [-1.84, 7.95, 22.18], [2.0, 7.19, 21.36], [3.21, 5.29, 35.57], [4.89, 3.5, 35.2], [-0.19, 3.91, 34.66], [3.49, 7.69, 34.57], [5.8, 5.76, 33.99], [1.1, 6.0, 33.47], [3.44, 5.09, 33.25], [5.83, 3.21, 32.91], [4.76, 7.36, 32.28], [1.12, 3.51, 32.31], [-0.53, 5.3, 31.64], [2.36, 5.52, 31.12], [4.79, 4.76, 31.1], [0.74, 7.4, 30.51], [3.69, 7.68, 29.96], [-1.65, 6.8, 29.9], [0.72, 4.89, 29.39], [6.09, 4.38, 28.79], [3.75, 5.19, 28.78], [2.09, 6.96, 28.11], [5.0, 7.19, 27.64], [-0.31, 6.44, 27.59], [2.07, 4.45, 27.02], [5.02, 4.73, 26.46], [-0.29, 3.82, 26.4], [3.35, 6.6, 25.87], [1.03, 6.07, 25.25], [-1.29, 6.86, 25.25], [3.41, 3.96, 24.61], [6.3, 4.22, 24.22], [1.01, 3.47, 24.06], [4.71, 6.1, 23.52], [-0.05, 6.25, 22.9], [2.36, 5.5, 22.99], [4.62, 3.61, 22.39], [-0.48, 3.9, 21.95], [1.92, 0.64, 35.57], [-0.25, 12.8, 35.2], [2.38, 13.21, 34.66], [2.21, 3.04, 34.57], [4.51, 1.12, 33.99], [-0.19, 1.35, 33.47], [2.15, 0.45, 33.25], [0.69, 12.51, 32.91], [3.48, 2.72, 32.28], [3.69, 12.81, 32.31], [5.9, 0.66, 31.64], [1.07, 0.87, 31.12], [3.51, 0.12, 31.1], [-0.55, 2.75, 30.51], [2.41, 3.03, 29.96], [4.78, 2.15, 29.9], [7.14, 0.24, 29.39], [0.95, 13.68, 28.79], [2.46, 0.54, 28.78], [0.8, 2.31, 28.11], [3.72, 2.55, 27.64], [6.12, 1.79, 27.59], [-3.06, 13.72, 27.0], [3.74, 0.04, 26.4], [2.27, 13.12, 26.37], [2.05, 1.92, 25.89], [-0.27, 1.38, 25.29], [5.1, 2.25, 25.33], [-1.63, 13.21, 24.36], [1.21, 13.48, 24.08], [3.62, 12.8, 24.08], [3.47, 1.5, 23.61], [6.31, 1.72, 23.08], [1.08, 0.98, 22.92], [-0.21, 13.19, 22.19], [3.51, 13.89, 21.39]], "largest_force_eV_per_A": 0.064}, "notes_on_the_results": {"warnings": ["The joined cell has rearranged, moving an atom of Si in TaSi₂ by 1.5 Å, and another search could end elsewhere."]}, "run_times": ["structure search with the learned potential PET-MAD and D3 (188 atoms): 901 s on 16 vCPUs (AMD EPYC).", "r²SCAN+rVV10 relaxation of a slab in our DFT code, 7 runs (80 to 188 atoms): 51 to 1,829 s each on 16 vCPUs (AMD EPYC, Intel Xeon).", "r²SCAN+rVV10 single point of a slab in our DFT code, 7 runs (80 to 188 atoms): 30 to 306 s each on 16 vCPUs (AMD EPYC, Intel Xeon)."]}